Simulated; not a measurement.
{"formula": "ZrV6Ge6", "space_group": "P6/mmm", "property": "plasma frequency and Fermi velocity", "method": {"name": "r²SCAN", "program": "The DFT code and BoltzTraP2 26.3.1", "known_error": "In our tests on 28 metals, its plasma frequencies missed the measured ones by 13% in the median and were mostly too high, most of all in the magnets Fe and FeSn, at 1.7 and 2.6 times the measured."}, "notes": ["BoltzTraP2 interpolated the bands from 1440 irreducible k-points. The sums over the Fermi surface are at 300 K, without spin–orbit coupling. The plasma frequency is Drude's, unscreened. All electrons are taken to have one mean free path λ, which isn't calculated. Correlations that make electrons heavier are left out."], "values": {"plasma_frequency_eV": 2.33, "rms_fermi_velocity_1e5_m_per_s": 2.69, "resistivity_times_mean_free_path_1e-16_ohm_m2": 27.0, "lowest_plasma_frequency_eV": 2.13, "highest_plasma_frequency_eV": 2.42, "resistivity_times_mean_free_path_along_best_axis_1e-16_ohm_m2": 24.9, "resistivity_times_mean_free_path_along_worst_axis_1e-16_ohm_m2": 32.5}, "structure": {"cell": {"a": 5.16, "c": 8.406}, "sites": [["Zr", "1a", 0, 0, 0], ["V", "6i", 0.5, 0, 0.2494], ["Ge", "2c", "1/3", "2/3", 0], ["Ge", "2d", "1/3", "2/3", 0.5], ["Ge", "2e", 0, 0, 0.3382]], "relaxed_in": "r²SCAN", "starting_structure": "a calculated one from the Open Quantum Materials Database"}, "ground_state": {"method": "r²SCAN", "program": "dft", "energy_above_hull_meV_per_atom": 0, "magnetic_order": "none"}, "notes_on_the_results": {"notes": ["The plasma frequency is 2.42 eV in the ab plane and 2.13 along c, with a root mean square of 2.33. On their own k-mesh, these sums have 0.43 states per eV and atom at the Fermi level.", "The resistivity times λ is 24.9 × 10⁻¹⁶ Ω m² in the ab plane and 32.5 along c, with a harmonic mean of 27.0."]}, "run_times": {"this_property": ["r²SCAN single point with band energies (13 atoms, 320 k-points, bands at 48 k-points): 14 s on 4 vCPUs (AMD EPYC).", "r²SCAN single point with band energies, 8 runs (13 atoms, 320 k-points): from 10 s (bands at 105 k-points) to 44 s (bands at 1,440 k-points) on 16 vCPUs (AMD EPYC), summing to 2.9 min.", "BoltzTraP2, band interpolation and Boltzmann transport, 5 runs (13 atoms): from 3 s (7 bands, 48 irreducible k-points) to 26 s (7 bands, 1,440 irreducible k-points) on 4 vCPUs (AMD EPYC), summing to 46 s.", "Together these used 50 vCPU-minutes."]}}